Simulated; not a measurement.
{"material": "P6/mmm YSi₂(10-11) on Pm-3m Sr₃SnO(100)", "family": "joints between two conductors", "design": {"substrate": "Sr3SnO", "film": "YSi2 P6/mmm", "fit": 1}, "method": "One abrupt interface between two stoichiometric slabs in vacuum, at 0 K, with the film strained to the substrate. Indices are on the axes of each space group's standard setting. Each crystal was relaxed beforehand in r²SCAN+rVV10 in VASP. The learned potential PET-MAD ranked its faces and endings, and with D3 chose the arrangement, and but for magnetic metals and some other magnets set the film's thinning and inner displacements and each slab's far face, which DFT holds as they are. r²SCAN+rVV10 in our DFT code (PAW, 480 eV, dipole correction) relaxed up to 6 Å on each side of the interface, and the same atoms of each slab alone, for up to three pairs of endings. The values are those of the pair with the highest work of separation less the cost of its two cuts, which is the potential's less what the bare slabs gain in DFT.", "check_against_measurements": {"summary": "The works were compared with published values for 30 pairs. The 6 pairs of solid elements, whose values rest on estimated surface energies, were 0.27 J/m² off (root mean square), but the 24 of a metal on a carbide, nitride or boride, mostly measured as liquid drops and then raised by 28% (the median by which the solid metals' calculated surface energies exceed their liquids' measured surface tensions), were 1.3 J/m² too high on average, and their differences hardly beat predicting none (1.15 against 1.26 J/m²). The work functions of 41 faces, nearly all of elements, were 0.31 eV off, and 0.11 eV too low on average. Works between other compounds, and the distance, are unchecked. About a fifth of the library was added after this comparison: most of its magnets, ordered alloys and semimetals, every crystal of over 24 atoms, and those with Pr, Nd or a noble gas.", "properties": {"work of separation": {"bar": "missed, with an error in a change of 1.18 J/m², against a bar of 0.45 and 1.44 for predicting no change", "least_change_taken_as_resolved": "1.45 J/m²"}, "contact potential": {"bar": "missed, with an error in a change of 0.41 eV, against a bar of 0.30 and 0.82 for predicting no change", "least_change_taken_as_resolved": "0.45 eV"}}}, "warnings": ["Nothing tests how far the two crystals would react in time, or whether this interface could be grown. Other faces, endings or oxygen contents can give very different values."], "caution": "Some of these results are doubtful; see the notes after them.", "substrate": {"formula": "Sr3SnO", "space_group": "Pm-3m", "lattice_lengths_A": [5.131, 5.131, 5.131], "face": "(100)", "cells_in_the_ending": 1, "outer_planes_before_relaxing": "Sr₂O, SrSn at 2.6 Å", "on_the_relaxed_bare_face": "each element's outermost atom lies at a depth of 0.0 Å for Sr, 0.2 Å for O and 2.5 Å for Sn", "bare_work_function_eV": 2.96}, "film": {"formula": "YSi2", "space_group": "P6/mmm", "lattice_lengths_A": [4.067, 4.067, 3.975], "face": "(10-11)", "cells_in_the_ending": 1, "outer_planes_before_relaxing": "Si, Y at 0.4 Å, Si at 0.9 Å, Si at 2.6 Å", "on_the_relaxed_bare_face": "each element's outermost atom lies at a depth of 0.0 Å for Si and 0.7 Å for Y", "note": "The lattice lengths are the unstrained crystal's, and the bare levels the strained film's.", "bare_work_function_eV": 4.12}, "fit": "5 cells of YSi₂(10-11) on 4 of Sr₃SnO(100), with [10-1-2] along [010], in 105.3 Å² and 135 atoms; the film is strained by +0.9% and −3.4% in the plane and +1.0% along its normal", "values": {"work_of_separation_J_per_m2": 1.34, "shortest_distance_across_A": 3.05, "contact_potential_eV": 1.16}, "standard_errors": {"work_of_separation_J_per_m2": 0.07, "contact_potential_eV": 0.19, "shortest_distance_across_A": 0.17}, "definitions": {"work_of_separation_J_per_m2": "The energy to part the interface into two relaxed slabs, with the film still strained.", "shortest_distance_across_A": "The shortest distance between an atom of the substrate and one of the film.", "contact_potential_eV": "The film's work function less the substrate's, on the bare faces that join.", "standard_errors": "Rough allowances for tied endings, a field in a slab, charge in r²SCAN's bands or a semimetal's gap on the k-mesh. They aren't statistical, and leave out the method's own error."}, "search": ["the learned potential PET-MAD, with D3's dispersion, relaxed 32 placings of 2 pairs of endings, and has a work of separation of 1.30 J/m² for this one", "Sr₃SnO ends, before relaxing and in one cell of its face, in Sr₂O, SrSn at 2.6 Å", "YSi₂ ends, before relaxing and in one cell of its face, in Si, Y at 0.4 Å, Si at 0.9 Å, Si at 2.6 Å"], "other_endings": ["in the same DFT with Sr₃SnO ending in SrSn, Sr₂O at 2.6 Å, which ranks 0.12 J/m² behind: contact potential +0.79 eV and work of separation 1.20 J/m², with a bare work function of 3.34 eV for Sr₃SnO and Si–Sn nearest across (its joined cell's furthest atom, of Sr, moved 0.37 Å)", "another pair of endings ties with the first, in this ranking or in the potential's alone, so its values could have come first"], "bonding": "shortest distance across 3.05 Å (Si–Sr, the film's atom first); contacts within 1.17 times their covalent radii and 0.7 Å of both atoms' shortest: Si–Sr 10.4 per nm² at 3.05–3.51 Å, Y–Sr 4.7 per nm² at 3.57–3.87 Å", "structure": {"cell_A": [[-10.262, 0.0, 0.0], [-5.131, -10.262, 0.0], [0.0, 0.0, 40.96]], "symbols": "Sr Sn Sr Sr O Sr Sn Sr Sr O Sr Sn Sr Sr O Sr Sn Sr Sr O Sr Sn Sr Sr O Sr Sn Sr Sr O Sr Sn Sr Sr O Sr Sn Sr Sr O Sr Sn Sr Sr O Sr Sn Sr Sr O Sr Sn Sr Sr O Sr Sn Sr Sr O Si Y Si Si Y Si Si Y Si Si Y Si Si Y Si Si Y Si Si Y Si Si Y Si Si Y Si Si Y Si Si Y Si Si Y Si Si Y Si Si Y Si Si Y Si Si Y Si Si Y Si Si Y Si Si Y Si Si Y Si Si Y Si Si Y Si Si Y Si Si Y Si Si Y Si", "substrate_atoms": 60, "positions_from_the_learned_potential_A": [[-7.7, -2.57, 6.79], [-10.27, -5.13, 7.15], [-10.27, -2.56, 9.54], [-7.7, -5.13, 9.53], [-7.7, -2.57, 9.5], [-7.7, -2.57, 12.14], [-10.26, -5.13, 12.14], [-10.26, -2.57, 14.7], [-7.7, -5.13, 14.7], [-7.7, -2.57, 14.7], [-7.64, -2.54, 17.31], [-10.27, -5.15, 17.33], [-10.31, -2.66, 19.75], [-7.72, -5.05, 19.91], [-7.72, -2.52, 19.8], [-2.57, -2.57, 6.79], [-5.14, -5.13, 7.15], [-5.13, -2.56, 9.54], [-2.57, -5.13, 9.53], [-2.57, -2.57, 9.5], [-2.57, -2.57, 12.14], [-5.13, -5.13, 12.14], [-5.13, -2.57, 14.7], [-2.57, -5.13, 14.7], [-2.57, -2.57, 14.7], [-2.61, -2.61, 17.25], [-5.14, -5.11, 17.32], [-5.03, -2.44, 19.93], [-12.84, -5.21, 19.9], [-2.55, -2.61, 19.62], [-7.7, -7.7, 6.79], [-10.27, -10.26, 7.15], [-10.27, -7.69, 9.54], [-7.7, -10.26, 9.53], [-7.7, -7.7, 9.5], [-7.7, -7.7, 12.14], [-5.13, 0.0, 12.14], [-10.26, -7.7, 14.7], [-2.57, 0.0, 14.7], [-7.7, -7.7, 14.7], [-7.74, -7.65, 17.25], [-5.12, -0.0, 17.31], [-10.17, -7.83, 19.92], [-7.58, -10.25, 19.8], [-7.68, -7.65, 19.63], [-12.83, -7.7, 6.79], [-5.14, -10.26, 7.15], [-5.13, -7.69, 9.54], [-12.83, -10.26, 9.53], [-12.83, -7.7, 9.5], [-12.83, -7.7, 12.14], [0.0, 0.0, 12.14], [-5.13, -7.7, 14.7], [-7.7, 0.0, 14.7], [-12.83, -7.7, 14.7], [-12.78, -7.73, 17.31], [-15.39, -10.26, 17.34], [-5.17, -7.57, 19.77], [-7.79, -0.0, 19.95], [-12.85, -7.75, 19.79], [-0.77, -0.05, 34.17], [-14.04, -8.26, 33.45], [-6.74, -8.26, 33.32], [-8.08, -0.05, 31.36], [-0.8, -0.05, 30.95], [-13.99, -8.26, 30.52], [-5.26, -8.26, 28.76], [-8.2, -0.05, 28.33], [-0.88, -0.05, 27.89], [-2.42, -0.04, 26.18], [-5.35, -8.25, 25.72], [-8.3, -0.04, 25.21], [-9.52, -0.04, 23.13], [-7.51, -2.16, 23.08], [-5.54, -8.35, 22.69], [-11.03, -8.26, 34.17], [-8.91, -6.21, 33.45], [-11.87, -6.21, 33.32], [-8.08, -8.26, 31.36], [-11.06, -8.26, 30.95], [-8.86, -6.21, 30.52], [-10.39, -6.2, 28.76], [-8.2, -8.26, 28.33], [-11.14, -8.26, 27.89], [-12.67, -8.26, 26.09], [-10.49, -6.18, 25.66], [-8.38, -8.26, 25.31], [-9.75, -8.21, 23.34], [-2.42, -0.04, 23.38], [-10.56, -6.02, 22.38], [-5.9, -6.21, 34.17], [-3.78, -4.16, 33.45], [-6.74, -4.16, 33.32], [-13.21, -6.21, 31.36], [-5.93, -6.21, 30.95], [-3.73, -4.16, 30.52], [-5.26, -4.15, 28.76], [-13.33, -6.2, 28.33], [-6.01, -6.2, 27.89], [-7.56, -6.21, 26.15], [-5.36, -4.16, 25.66], [-3.19, -6.2, 25.26], [-4.56, -6.28, 23.31], [-12.64, -8.17, 23.09], [-5.41, -4.33, 22.35], [-11.03, -4.16, 34.17], [-8.91, -2.1, 33.45], [-1.61, -2.11, 33.32], [-8.08, -4.16, 31.36], [-11.06, -4.15, 30.95], [-8.86, -2.1, 30.52], [-10.39, -2.1, 28.76], [-8.2, -4.15, 28.33], [-11.14, -4.15, 27.89], [-2.42, -4.14, 26.15], [-10.48, -2.1, 25.73], [-8.31, -4.15, 25.25], [-9.67, -4.07, 23.3], [-7.55, -6.28, 23.29], [-10.67, -2.0, 22.7], [-5.9, -2.11, 34.17], [-3.78, -0.05, 33.45], [-6.74, -0.05, 33.32], [-2.94, -2.1, 31.36], [-5.93, -2.1, 30.95], [-3.73, -0.05, 30.52], [-5.26, -0.05, 28.76], [-3.07, -2.1, 28.33], [-6.01, -2.1, 27.89], [-7.54, -2.09, 26.09], [-5.36, -0.04, 25.65], [-3.26, -2.09, 25.31], [-4.63, -2.13, 23.34], [-2.41, -4.06, 23.31], [-5.31, -0.03, 22.25]], "relaxed_positions_A": [[-7.7, -2.57, 6.79], [-10.27, -5.13, 7.15], [-10.27, -2.56, 9.54], [-7.7, -5.13, 9.53], [-7.7, -2.57, 9.5], [-7.7, -2.57, 12.14], [-10.26, -5.13, 12.14], [-10.26, -2.57, 14.7], [-7.7, -5.13, 14.7], [-7.7, -2.57, 14.7], [-7.64, -2.54, 17.3], [-10.27, -5.15, 17.3], [-10.31, -2.67, 19.72], [-7.73, -5.05, 19.9], [-7.72, -2.52, 19.74], [-2.57, -2.57, 6.79], [-5.14, -5.13, 7.15], [-5.13, -2.56, 9.54], [-2.57, -5.13, 9.53], [-2.57, -2.57, 9.5], [-2.57, -2.57, 12.14], [-5.13, -5.13, 12.14], [-5.13, -2.57, 14.7], [-2.57, -5.13, 14.7], [-2.57, -2.57, 14.7], [-2.61, -2.61, 17.24], [-5.13, -5.11, 17.29], [-5.04, -2.44, 19.91], [-12.84, -5.21, 19.9], [-2.56, -2.6, 19.6], [-7.7, -7.7, 6.79], [-10.27, -10.26, 7.15], [-10.27, -7.69, 9.54], [-7.7, -10.26, 9.53], [-7.7, -7.7, 9.5], [-7.7, -7.7, 12.14], [-5.13, 0.0, 12.14], [-10.26, -7.7, 14.7], [-2.57, 0.0, 14.7], [-7.7, -7.7, 14.7], [-7.74, -7.65, 17.24], [-5.12, -0.0, 17.29], [-10.19, -7.84, 19.9], [-7.59, -10.25, 19.8], [-7.69, -7.65, 19.61], [-12.83, -7.7, 6.79], [-5.14, -10.26, 7.15], [-5.13, -7.69, 9.54], [-12.83, -10.26, 9.53], [-12.83, -7.7, 9.5], [-12.83, -7.7, 12.14], [0.0, 0.0, 12.14], [-5.13, -7.7, 14.7], [-7.7, 0.0, 14.7], [-12.83, -7.7, 14.7], [-12.78, -7.73, 17.3], [-15.39, -10.26, 17.32], [-5.17, -7.57, 19.73], [-7.82, -0.01, 19.95], [-12.85, -7.75, 19.74], [-0.81, -0.02, 34.16], [-14.09, -8.22, 33.44], [-6.78, -8.23, 33.32], [-8.12, -0.01, 31.36], [-0.84, -0.01, 30.95], [-14.03, -8.22, 30.52], [-5.3, -8.22, 28.76], [-8.24, -0.01, 28.32], [-0.92, -0.01, 27.89], [-2.42, -0.03, 26.15], [-5.35, -8.22, 25.72], [-8.32, -0.04, 25.25], [-9.54, -0.06, 23.19], [-7.5, -2.16, 23.15], [-5.53, -8.36, 22.65], [-11.07, -8.23, 34.16], [-8.95, -6.17, 33.44], [-11.91, -6.18, 33.32], [-8.12, -8.22, 31.36], [-11.1, -8.22, 30.95], [-8.9, -6.17, 30.52], [-10.43, -6.17, 28.76], [-8.24, -8.22, 28.32], [-11.18, -8.22, 27.89], [-12.67, -8.23, 26.09], [-10.5, -6.17, 25.66], [-8.4, -8.25, 25.29], [-9.74, -8.22, 23.3], [-2.42, -0.05, 23.36], [-10.56, -6.07, 22.42], [-5.94, -6.17, 34.16], [-3.82, -4.12, 33.44], [-6.78, -4.12, 33.32], [-13.25, -6.17, 31.36], [-5.97, -6.17, 30.95], [-3.77, -4.12, 30.52], [-5.3, -4.11, 28.76], [-13.37, -6.17, 28.32], [-6.05, -6.17, 27.89], [-7.55, -6.21, 26.13], [-5.37, -4.13, 25.67], [-3.23, -6.17, 25.25], [-4.52, -6.29, 23.23], [-12.64, -8.2, 23.15], [-5.41, -4.32, 22.37], [-11.07, -4.12, 34.16], [-8.95, -2.07, 33.44], [-1.65, -2.07, 33.32], [-8.12, -4.12, 31.36], [-11.1, -4.12, 30.95], [-8.9, -2.07, 30.52], [-10.43, -2.06, 28.76], [-8.24, -4.12, 28.32], [-11.18, -4.12, 27.89], [-2.42, -4.11, 26.13], [-10.48, -2.08, 25.72], [-8.35, -4.16, 25.26], [-9.65, -4.09, 23.24], [-7.53, -6.28, 23.3], [-10.67, -2.04, 22.68], [-5.94, -2.07, 34.16], [-3.82, -0.01, 33.44], [-6.78, -0.02, 33.32], [-2.99, -2.07, 31.36], [-5.97, -2.06, 30.95], [-3.77, -0.01, 30.52], [-5.3, -0.01, 28.76], [-3.11, -2.06, 28.32], [-6.05, -2.06, 27.89], [-7.53, -2.1, 26.09], [-5.38, -0.02, 25.66], [-3.28, -2.08, 25.29], [-4.61, -2.14, 23.3], [-2.41, -4.08, 23.31], [-5.31, -0.05, 22.28]], "largest_force_eV_per_A": 0.022}, "notes_on_the_results": {"warnings": ["Sr₃SnO has few states at its Fermi level, which its faces, strain or doping can therefore move, and it's calculated without spin–orbit coupling."]}, "run_times": ["structure search with the learned potential PET-MAD and D3 (135 atoms): 160 s on 16 vCPUs (AMD EPYC).", "r²SCAN+rVV10 relaxation of a slab in our DFT code, 2 runs (75 to 135 atoms): 124 to 224 s each on 16 vCPUs (AMD EPYC, Intel Xeon).", "r²SCAN+rVV10 single point of a slab in our DFT code (135 atoms): 480 s on 60 vCPUs (Intel Xeon).", "r²SCAN+rVV10 relaxation of a slab in our DFT code, 3 runs (60 to 135 atoms): 243 to 878 s each on 16 vCPUs (AMD EPYC, Intel Xeon).", "r²SCAN+rVV10 single point of a slab in our DFT code, 2 runs (60 atoms): 540 to 872 s each on 16 vCPUs (AMD EPYC, Intel Xeon).", "r²SCAN+rVV10 single point of a slab in our DFT code (75 atoms): 234 s on 16 vCPUs (Intel Xeon).", "r²SCAN+rVV10 single point of a slab in our DFT code (135 atoms): 1,630 s on 60 vCPUs (Intel Xeon)."]}